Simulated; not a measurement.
{"formula": "LiInMo3O8", "space_group": "P3m1", "property": "large polarons", "method": {"name": "r²SCAN+U (U = 2.7 eV on Mo), by Fröhlich's model and Feynman's solution of it, from the band masses, the Born charges and the vibrations at Γ", "program": "our DFT code", "known_error": "In our tests on six simple semiconductors and halides, the electrons' coupling lay within 20% of the value that follows from measurements in five (listed by Devreese, arXiv:cond-mat/0004497) and was half of it in CuCl (whose measured phonon we took from memory), and holes, edges of d or f bands and compounds of Pb, Bi or Po weren't tested."}, "notes": ["Spin–orbit coupling is left out. Where an edge is made of the levels of In, other than s levels, it can change that carrier's mass severalfold, and the other values change with the mass.", "Masses are in electron masses, at the polar phonons' energy from each band edge, and α is the Fröhlich coupling. The model leaves out short-range forces, which can trap a carrier whatever its α.", "Here k is in the reciprocal vectors of the cell that is given.", "The remaining notes are on the crystal's structure and ground state.", "In r²SCAN+U, our DFT code puts Mo₂O₃, of which our lists have no measured sample, 0.2 eV per Mo below a mixture of Mo and MoO₂, with the metal at its fitted energy. VASP, whose U acts on other orbitals, puts it 0.1 eV above. So the energy of a reaction in which trivalent Mo changes its valence is unsure by a few tenths of an eV per Mo, which can bear on the energy above the hull.", "A U works against bonds between atoms of Mo or W, and favours moments in their place. There are such bonds in this crystal, whose energy above the hull may therefore be much too high, unless the competing phases have them too.", "In our tests on oxides, the gap in r²SCAN with a U missed measured ones by 0.5 eV on average, and was about as often too wide as too narrow."], "values": {"electron_frohlich_coupling": 2.54, "electron_polaron_binding_meV": 173, "electron_polaron_mass_m_e": 8.3, "hole_frohlich_coupling": 2.67, "hole_polaron_binding_meV": 183, "hole_polaron_mass_m_e": 9.1, "mean_longitudinal_polar_phonon_meV": 66}, "structure": {"cell": {"a": 5.746, "c": 5.012}, "sites": [["Li", "1a", 0, 0, 0], ["In", "1b", "1/3", "2/3", 0.0326], ["Mo", "3d", 0.8131, 0.1869, 0.5546], ["O", "1a", 0, 0, 0.3607], ["O", "1c", "2/3", "1/3", 0.8363], ["O", "3d", 0.1585, 0.8415, 0.7795], ["O", "3d", 0.5004, 0.4996, 0.3175]], "relaxed_in": "r²SCAN+U (U = 2.7 eV on Mo)", "starting_structure": "a calculated one from the Materials Project"}, "ground_state": {"method": "r²SCAN+U", "program": "our DFT code", "energy_above_hull_meV_per_atom": 72, "magnetic_order": "none"}, "notes_on_the_results": {"notes": ["ε∞ is 6.25 and ε₀ is 13.4, and 1/ε∞ − 1/ε₀, as a mean over directions, is 0.0869. The longitudinal polar modes that screen most lie between 28 and 101 meV. One mean stands for them only roughly.", "Electrons, at M: the conductivity mass is 5.0, and α uses ⟨√m⟩² = 3.9. Summed over the polar modes, α is 2.54, and with a mean phonon of 66 meV the length √(ħ/2mω) is 3.9 Å. The polaron is bound by 173 meV, and its mass is 8.3. So heavy a carrier, with so short a length, may really be a small polaron, which this model doesn't describe.", "Holes, at a point near k = (0.38, 0, 0.04): the conductivity mass is 4.7, and α uses ⟨√m⟩² = 4.5. Summed over the polar modes, α is 2.67, and with a mean phonon of 66 meV the length √(ħ/2mω) is 3.6 Å. The polaron is bound by 183 meV, and its mass is 9.1. With the band's anisotropy, the coupling adds to the polaron's mass, to first order, as α = 3.22 would in a round band. By direction and band, the masses run from about 2.0 to 14 or more, so one mass stands for them only roughly. So heavy a carrier, with so short a length, may really be a small polaron, which this model doesn't describe. The band is no ellipsoid, and by a rough estimate its warping could change the polaron's mass by a tenth to a fifth. Another valley at H, 0.13 eV further from the gap, is left out.", "Each band within 0.12 eV of an edge is calculated out to 0.4 Å⁻¹ from it, and interpolated smoothly between the calculated directions. The conductivity mass is from the carriers' mean squared speed in those bands, by Boltzmann's weights. Their kT is set to two fifths of the phonons' energy, so that a parabolic band's current would be carried at that energy.", "For the coupling and the range of masses, a band is taken as a parabola in each direction, which understates α and the polaron's mass where it flattens further out. Where it doesn't reach the phonons' energy, the parabola is fitted where it comes nearest to that, and is rough. In the coupling, a split-off band counts by its Boltzmann factor at 300 K, or is left out if it's over 0.04 eV away and flat in some direction. A polaron's mass is the conductivity mass times the factor that Feynman's whole solution gives for the ellipsoid that best fits its band."]}, "run_times": {"this_property": ["Our DFT code, r²SCAN+U DFPT Γ-point phonons, permittivity and Born charges with their ground state (13 atoms, 150 k-points, further k-points of its own for the field's response): 46 s on 16 vCPUs (Intel Xeon).", "Our DFT code, r²SCAN+U single point with band energies, 2 runs (13 atoms, 384 k-points): 19 s (bands at 98 k-points) and 19 s (bands at 197 k-points) on 16 vCPUs (Intel Xeon).", "Our DFT code, r²SCAN+U single point with band energies, 4 runs (13 atoms, 384 k-points): from 20 s (bands at 1 k-point) to 25 s (bands at 25 k-points) on 4 vCPUs (Intel Xeon), summing to 89 s.", "Together these used 28 vCPU-minutes."]}}